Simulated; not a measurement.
{"formula": "MgCuAgAu", "space_group": "P4/nmm", "property": "relaxed structure and formation energy", "method": {"name": "r²SCAN", "program": "dft", "known_error": "On alloys and other crystals with few anions or none in our tests, it missed measured formation enthalpies by 0.05 eV per atom and volumes by 1.5% on average. Its competing phases and elements may have used any of our builds. Put on one zero, their energies agreed within 0.13 meV per atom in nine of ten, but about one magnetic run in fifty ended in another state."}, "notes": ["A learned potential took the relaxation's first steps, and DFT finished it. No distortion of lower symmetry was looked for, except any that an order of spins or orbitals brings, so the crystal may be unstable against one.", "The values with spin–orbit coupling rest on a further run, with no atom moved. All the others leave it out.", "The hull is built from a list of measured and predicted phases of these elements, in the same method. Most of those were relaxed by a learned potential and then loosely by DFT, which in a few left the potential's cell as it was.", "In our tests the cohesive energies of 22 transition metals missed by 0.4 eV per atom on average, and a compound carries its elements' errors in proportion.", "The states at the Fermi level are averaged over about 0.1 eV.", "The formation energy is relative to hcp Mg, fcc Cu, fcc Ag and fcc Au.", "Our list of phases has no other structure of this formula, so none was compared."], "structure": {"origin_choice": 2, "cell": {"a": 3.994, "c": 7.965}, "sites": [["Mg", "2c", 0.25, 0.25, 0.235], ["Cu", "2a", 0.75, 0.25, 0], ["Ag", "2b", 0.75, 0.25, 0.5], ["Au", "2c", 0.25, 0.25, 0.7767]], "relaxed_in": "r²SCAN", "before_relaxation": {"source": "a calculated one from the Alexandria database", "space_group": "P4/nmm", "origin_choice": 2, "cell": {"a": 4.003, "c": 8.231}, "sites": [["Mg", "2c", 0.25, 0.25, 0.2357], ["Cu", "2a", 0.75, 0.25, 0], ["Ag", "2b", 0.75, 0.25, 0.5], ["Au", "2c", 0.25, 0.25, 0.7759]]}}, "values": {"formation_energy_eV_per_atom": -0.239, "energy_above_hull_meV_per_atom": 66, "cohesive_energy_eV_per_atom": 3.21, "band_gap_eV": 0.0, "states_at_fermi_level_per_eV_per_atom": 0.27, "unenhanced_sommerfeld_coefficient_mJ_per_K2_per_mol_of_atoms": 0.64, "density_g_per_cm3": 10.26, "volume_Å3_per_atom": 15.88, "magnetic_order": "none", "formation_energy_with_spin_orbit_eV_per_atom": -0.247, "band_gap_with_spin_orbit_eV": 0.0, "states_at_fermi_level_with_spin_orbit_per_eV_per_atom": 0.28, "dimensions_of_bonding": 3, "is_polar": false, "nearest_neighbours_Å": {"Cu–Au": 2.67, "Mg–Cu": 2.74, "Ag–Ag": 2.82}, "neighbours": {"Mg": "4 Cu at 2.74 Å, 4 Au at 2.83 Å and 4 Ag at 2.91 Å [cuboctahedron]", "Cu": "4 Au at 2.67 Å, 4 Mg at 2.74 Å and 4 Cu at 2.82 Å [cuboctahedron]", "Ag": "4 Ag at 2.82 Å, 4 Mg at 2.91 Å and 4 Au at 2.97 Å [cuboctahedron]", "Au": "4 Cu at 2.67 Å, 4 Mg at 2.83 Å and 4 Ag at 2.97 Å [cuboctahedron]"}, "shortest_distances_of_other_pairs_Å": {"Cu–Ag": 3.98, "Mg–Mg": 3.99, "Au–Au": 3.99}, "lowest_mixture_of_other_formulas": [{"formula": "MgAu", "space_group": "Pm-3m", "share_of_atoms": 0.5, "formation_energy_eV_per_atom": -0.61, "structure_is_from": "the Materials Project"}, {"formula": "Ag", "share_of_atoms": 0.25}, {"formula": "Cu", "share_of_atoms": 0.25}], "energy_above_that_mixture_meV_per_atom": 66}, "notes_on_the_results": {"notes": ["No lower state came from starting with parallel spins."]}, "run_times": {"relaxation_and_ground_state": ["The learned potential PET-MAD, first guess at the structure, which DFT may not use (8 atoms): 16 s on 4 vCPUs (AMD EPYC).", "r²SCAN single point, 5 runs (8 atoms): from 9 s (294 k-points, light settings) to 26 s (648 k-points) on 4 vCPUs (Intel Xeon), summing to 86 s.", "r²SCAN relaxation (8 atoms, 294 k-points, 4 steps): 24 s on 4 vCPUs (Intel Xeon).", "r²SCAN relaxation (8 atoms, 648 k-points, 5 steps): 12 s on 16 vCPUs (Intel Xeon).", "r²SCAN single point with band energies (8 atoms, 384 k-points, bands at 178 k-points): 21 s on 4 vCPUs (Intel Xeon).", "r²SCAN single point with density of states (8 atoms, 144 k-points, 1,152-point k-mesh for the density of states): 28 s on 4 vCPUs (Intel Xeon).", "r²SCAN+SOC single point with density of states (8 atoms, 144 k-points, 1,152-point k-mesh for the density of states): 14 s on 16 vCPUs (AMD EPYC).", "Together these used 19 vCPU-minutes."]}}